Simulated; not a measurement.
{"formula": "C20H18CoN6O10", "space_group": "P-1", "property": "relaxed structure and formation energy", "method": {"name": "r²SCAN+rVV10", "program": "dft", "known_error": "On molecular and organic crystals with hydrogen in our tests, none with a Hubbard U, it put 14 formation energies 0.1 eV per atom below their measured enthalpies, and made volumes 5% too small, on average. Its competing phases and elements may have used any of our builds. Put on one zero, their energies agreed within 0.13 meV per atom in nine of ten, but about one magnetic run in fifty ended in another state."}, "notes": ["The hull is built from a list of measured and predicted phases of these elements, in the same method. Most of those were relaxed by a learned potential and then loosely by DFT, which in a few left the potential's cell as it was.", "In our tests the cohesive energies of 22 transition metals missed by 0.4 eV per atom on average, and a compound carries its elements' errors in proportion.", "The formation energy leaves out zero-point energy, which matters with so much hydrogen, and in our tests those of compounds rich in N–H bonds lay 0.06 to 0.19 eV per atom below their measured enthalpies.", "The cohesive energy is relative to free atoms, and not to free molecules.", "An organic compound can lie far above the hull and still keep, since its bonds change only over high barriers.", "The groups are judged by their atoms' distances, and leave out bonds to metals.", "A label such as C1 counts that element's sites, in the structure's order.", "The formation energy is relative to ferromagnetic fcc Co (lower in r²SCAN+rVV10 than its usual form), graphite, O₂ molecules, N₂ molecules and H₂ molecules.", "Our list of phases has no other structure of this formula, so none was compared.", "Without a U, the gap in r²SCAN+rVV10 of a compound with moments on an open d shell can be several times too narrow.", "r²SCAN+rVV10 can choose the wrong magnetic order, or give one to a crystal that really has none."], "caution": "Some of these results are doubtful; see the notes after them.", "values": {"formation_energy_eV_per_atom": -0.442, "energy_above_hull_meV_per_atom": 166, "cohesive_energy_eV_per_atom": 5.14, "band_gap_eV": 1.59, "gap_is_direct": true, "least_direct_gap_eV": 1.59, "density_g_per_cm3": 1.82, "volume_Å3_per_atom": 9.29, "magnetic_order": "ferromagnetic", "kind_of_order_is_decided_in_this_method": false, "net_moment_μB_per_formula_unit": 3.0, "covalent_groups_of_non_metals_per_formula_unit": {"C5H3N2O4": 2, "C10H8N2": 1, "H2O": 2}, "dimensions_of_bonding": 0, "is_polar": false, "nearest_neighbours_Å": {"O–H": 0.98, "C–H": 1.08, "N–H": 1.08, "C–O": 1.22, "C–N": 1.33, "C–C": 1.38, "Co–O": 2.08}, "neighbours": {"Co": "4 O (2 at 2.08 and 2 at 2.11 Å) and 2 N at 2.09 Å [CoO₄N₂ octahedron, angles 80 to 100°]", "C1 and C6": "1 N at 1.36 to 1.37 Å and 2 C at 1.39 to 1.47 Å", "C2": "3 C (2 at 1.40 and 1 at 1.48 Å)", "C3 and C5": "2 O at 1.22 to 1.32 Å (122 to 124° apart) and 1 C at 1.47 Å", "C4 and C7": "1 H at 1.08 Å and 2 C at 1.38 to 1.40 Å (C–C–C 119°)", "C8 and C10": "1 H at 1.09 Å, 1 N at 1.34 Å and 1 C at 1.38 Å (N–C–C 123°)", "C9": "1 H at 1.08 Å and 2 N at 1.33 and 1.34 Å (N–C–N 111°)", "O1": "1 H at 1.02 Å and 1 C at 1.32 Å", "O2": "1 C at 1.26 Å and 1 Co at 2.11 Å (C–O–Co 115°)", "O3 and O4": "1 C at 1.22 to 1.26 Å", "O5": "2 H at 0.98 Å (111° apart) and 1 Co at 2.08 Å", "N1": "2 C at 1.33 and 1.37 Å (106° apart) and 1 Co at 2.09 Å", "N2": "1 H at 1.08 Å and 2 C at 1.34 and 1.36 Å (C–N–C 108°)", "N3": "2 C at 1.34 Å (118° apart)", "H1, H3, H4, H6 and H8": "1 C at 1.08 to 1.09 Å", "H2, H5 and H9": "1 O at 0.98 to 1.02 Å, facing 1 O at 1.51 to 1.70 Å (O–H···O 162 to 177°)", "H7": "1 N at 1.08 Å, facing 1 N at 1.64 Å (N–H···N 170°)"}, "lowest_mixture_of_other_formulas": [{"formula": "NH4CH2O2N", "space_group": "Ibam", "share_of_atoms": 0.475, "formation_energy_eV_per_atom": -0.731, "structure_is_from": "the Materials Project"}, {"formula": "C", "share_of_atoms": 0.289}, {"formula": "NH4HCO3", "space_group": "Pccn", "share_of_atoms": 0.136, "formation_energy_eV_per_atom": -0.965, "structure_is_from": "the Materials Project"}, {"formula": "CoCO3", "space_group": "R-3c", "share_of_atoms": 0.091, "formation_energy_eV_per_atom": -1.426, "structure_is_from": "the Materials Project"}, {"formula": "N2", "space_group": "P4_2/mnm", "share_of_atoms": 0.009, "formation_energy_eV_per_atom": -0.047, "structure_is_from": "the Materials Project"}], "energy_above_that_mixture_meV_per_atom": 166}, "structure": {"cell": {"a": 4.886, "b": 6.464, "c": 17.189, "alpha": 86.38, "beta": 86.69, "gamma": 70.77}, "sites": [["Co", "1a", 0, 0, 0], ["C", "2i", 0.0766, 0.7336, 0.1421], ["C", "2i", 0.0787, 0.0308, 0.5303], ["C", "2i", 0.1011, 0.3523, 0.905], ["C", "2i", 0.125, 0.9148, 0.6023], ["C", "2i", 0.1514, 0.514, 0.2775], ["C", "2i", 0.1774, 0.6786, 0.217], ["C", "2i", 0.1902, 0.2047, 0.5183], ["C", "2i", 0.2785, 0.9735, 0.6571], ["C", "2i", 0.3126, 0.9494, 0.1657], ["C", "2i", 0.3406, 0.2519, 0.5768], ["O", "2i", -0.004, 0.6141, 0.7407], ["O", "2i", 0.1607, 0.2625, 0.9722], ["O", "2i", 0.1866, 0.5058, 0.8762], ["O", "2i", 0.2613, 0.4962, 0.3404], ["O", "2i", 0.3701, 0.7833, 0.9484], ["N", "2i", 0.1638, 0.9031, 0.1111], ["N", "2i", 0.3253, 0.8181, 0.2301], ["N", "2i", 0.3863, 0.1382, 0.6453], ["H", "2i", 0.0446, 0.7798, 0.6171], ["H", "2i", 0.0769, 0.5739, 0.7952], ["H", "2i", 0.1682, 0.3016, 0.4638], ["H", "2i", 0.3166, 0.8835, 0.7132], ["H", "2i", 0.3312, 0.6574, 0.9278], ["H", "2i", 0.4156, 0.074, 0.1586], ["H", "2i", 0.433, 0.8227, 0.2828], ["H", "2i", 0.4315, 0.3845, 0.5695], ["H", "2i", 0.4535, 0.2641, 0.0212]], "relaxed_in": "r²SCAN+rVV10", "before_relaxation": {"source": "a measured one from the Crystallography Open Database", "space_group": "P-1", "cell": {"a": 4.971, "b": 6.558, "c": 17.274, "alpha": 86.01, "beta": 86.73, "gamma": 72.53}, "sites": [["Co", "1a", 0, 0, 0], ["C", "2i", 0.0656, 0.7381, 0.1434], ["C", "2i", 0.0809, 0.03, 0.5302], ["C", "2i", 0.1117, 0.3475, 0.904], ["C", "2i", 0.1281, 0.913, 0.6013], ["C", "2i", 0.1411, 0.5173, 0.2771], ["C", "2i", 0.1655, 0.6825, 0.2169], ["C", "2i", 0.192, 0.201, 0.5184], ["C", "2i", 0.2822, 0.9698, 0.6557], ["C", "2i", 0.3026, 0.9511, 0.1664], ["C", "2i", 0.3439, 0.2468, 0.5765], ["O", "2i", 0.0052, 0.6103, 0.7411], ["O", "2i", 0.1678, 0.2574, 0.9707], ["O", "2i", 0.1972, 0.5, 0.8756], ["O", "2i", 0.251, 0.4982, 0.3392], ["O", "2i", 0.3627, 0.788, 0.949], ["N", "2i", 0.1533, 0.9069, 0.1124], ["N", "2i", 0.3141, 0.82, 0.2303], ["N", "2i", 0.3902, 0.1334, 0.6445], ["H", "2i", 0.0567, 0.7978, 0.612], ["H", "2i", 0.0707, 0.5722, 0.784], ["H", "2i", 0.1649, 0.2842, 0.472], ["H", "2i", 0.3122, 0.8896, 0.7027], ["H", "2i", 0.328, 0.687, 0.9298], ["H", "2i", 0.3888, 0.0593, 0.1609], ["H", "2i", 0.3995, 0.8224, 0.272], ["H", "2i", 0.417, 0.3617, 0.5676], ["H", "2i", 0.495, 0.257, 0.0255]]}}, "measured": ["Measured at an unlisted temperature: a = 4.971 Å, b = 6.558 Å, c = 17.274 Å, α = 86.01°, β = 86.73° and γ = 72.53° (Acta Crystallographica C, 2004; COD 2014423). The relaxed volume is 4.5% smaller. In the measured cell, the relaxed fractional coordinates put every atom but H within 0.06 Å of its measured place, and every H within 0.26 Å. A measured place of H is often rough, above all where it was found with X-rays, which hardly see H and put it too near the atom that it is bonded to."], "notes_on_the_results": {"notes": ["DFT reaches this structure both by itself and after a learned potential has taken the relaxation's first steps. No distortion of lower symmetry was looked for, except any that an order of spins or orbitals brings, so the crystal may be unstable against one.", "The strongest bonds, judged by their lengths, form separate CoC₁₀O₁₀N₄H₁₀ and C₁₀H₈N₂ groups, and the shortest contact between those is N–H at 1.64 Å. Between atoms other than H it is O–O at 2.65 Å.", "The magnetic order is undecided, since the lowest states are too close to rank with confidence.", "The band gap is direct, at the zone-boundary point k = (0, 0.5, 0). Both edges of the gap belong to the minority spin. Here k is in the reciprocal axes of the conventional cell."]}, "run_times": {"relaxation_and_ground_state": ["The learned potential PET-OMat, first guess at the structure, which DFT may not use (55 atoms): 32 s on 4 vCPUs (AMD EPYC).", "r²SCAN+rVV10 single point, 19 runs: from 10 s (55 atoms, 24 k-points, light settings) to 85 s (55 atoms, 84 k-points, spin-polarised) on 16 vCPUs, summing to 8.8 min.", "r²SCAN+rVV10 relaxation, 8 runs (spin-polarised): from 19 s (110 atoms, 12 k-points, 2 steps) to 92 s (55 atoms, 24 k-points, 15 steps) on 16 vCPUs, summing to 5.9 min.", "r²SCAN+rVV10 relaxation, 2 runs (110 atoms, spin-polarised): 8.8 min (12 k-points, 3 steps) and 11 min (40 k-points, 2 steps) on 32 vCPUs (Intel Xeon).", "r²SCAN+rVV10 single point (110 atoms, 40 k-points, spin-polarised): 11 min on 32 vCPUs (Intel Xeon).", "r²SCAN+rVV10 single point with band energies, 2 runs (55 atoms, 84 k-points, spin-polarised): 54 s (bands at 9 k-points) and 60 s (bands at 78 k-points) on 16 vCPUs (AMD EPYC).", "Together these used 21 vCPU-hours."]}}